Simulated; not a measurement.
{"formula": "Ag3CuIn4Te8", "space_group": "P-4", "property": "Bader charges", "method": {"name": "r²SCAN+rVV10, with Bader's analysis of the density", "program": "our DFT code", "known_error": "In our tests on over 100 crystals, our DFT code's and VASP's mean charges of an element differed by 0.01 e in the median, and by about 0.3 e at most, in perchlorates, where our DFT code's match a calculation with all the electrons."}, "notes": ["A Bader charge is not an oxidation state: in a salt it's usually smaller, and in an alloy it also counts how the atoms share the space.", "Our own script averages the atoms' charges, and gives any maximum of the density on a bond between two like atoms of a non-metal or metalloid to those atoms.", "The values leave out spin–orbit coupling.", "The remaining notes are on the crystal's structure and ground state.", "The ground state's two gaps alone don't show whether spin–orbit coupling has inverted the bands.", "r²SCAN+rVV10 puts Cu's and Ag's filled d levels too high, so such a compound's gap is typically 0.6 to 1.1 eV too narrow, and can close.", "With spin–orbit coupling a gap in r²SCAN+rVV10 is usually too narrow, unless the bands are inverted, so it needn't be nearer the real one than the gap without."], "values": {"mean_charges_e": {"Ag": 0.13, "Cu": 0.24, "In": 0.82, "Te": -0.49}, "mean_basin_volumes_Å3": {"Ag": 25.3, "Cu": 17.5, "In": 24.8, "Te": 40.9}}, "structure": {"cell": {"a": 6.39, "c": 12.734}, "sites": [["Ag", "1a", 0, 0, 0], ["Ag", "2g", 0, 0.5, 0.2578], ["Cu", "1d", 0.5, 0.5, 0.5], ["In", "1b", 0, 0, 0.5], ["In", "1c", 0.5, 0.5, 0], ["In", "2g", 0, 0.5, 0.7464], ["Te", "4h", 0.2424, 0.2506, 0.1276], ["Te", "4h", 0.2641, 0.7336, 0.3834]], "relaxed_in": "r²SCAN+rVV10", "starting_structure": "a calculated one from the Materials Project"}, "ground_state": {"method": "r²SCAN+rVV10", "program": "our DFT code", "energy_above_hull_meV_per_atom": 5, "magnetic_order": "none"}, "run_times": {"this_property": ["Our DFT code, r²SCAN+rVV10 single point with Bader charges (16 atoms, 64 k-points): 67 s on 4 vCPUs (AMD EPYC)."]}}